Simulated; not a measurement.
{"formula": "Ag2MnS3", "space_group": "Cc", "property": "lattice thermal conductivity", "of": {"temperature_K": 600}, "method": {"name": "the phonons' Boltzmann equation with three-phonon, four-phonon and isotope scattering but none by electrons or spins, and wave-like tunnelling between branches, on forces from r²SCAN", "program": "The DFT code, phono3py 4.13 and FourPhonon 1.3, with our own scripts for the force constants", "known_error": "In our tests near 300 K, some in PBEsol, crystals that were too anharmonic for this method or had imaginary modes came out at 0.3 to 4 times the measured value."}, "notes": ["The crystal is taken as perfectly ordered, and any mixing of its elements on one kind of site, as in a solid solution, would usually lower the conductivity, and greatly if their masses differ widely.", "An element's sites are numbered in the order in which the structure lists them.", "The supercells' electrons are smeared by 0.2 eV, which weakens any anomaly that comes from the Fermi surface.", "Wavevectors q are in the reciprocal axes of the conventional cell.", "The remaining notes are on the crystal's structure and ground state.", "Without a U, r²SCAN can turn an insulating sulfide or selenide with moments into a metal, as r²SCAN did GaV₄S₈ in our tests, though most such metals had no gap in HSE06 either.", "r²SCAN can give a metal moments that are too large, or that the real one lacks, and can choose the wrong order."], "caution": "Some of these results are doubtful; see the notes after them.", "values": {"conductivity_W_per_m_K": null}, "structure": {"cell": {"a": 6.693, "b": 11.978, "c": 6.797, "beta": 107.64}, "sites": [["Ag", "4a", 0, 0.0889, 0], ["Ag", "4a", 0.0183, 0.2523, 0.507], ["Mn", "4a", 0.4988, 0.0804, 0.4933], ["S", "4a", 0.1098, 0.4293, 0.3471], ["S", "4a", 0.1248, 0.2681, 0.8904], ["S", "4a", 0.153, 0.0816, 0.3835]], "relaxed_in": "r²SCAN", "starting_structure": "a calculated one from the Open Quantum Materials Database"}, "ground_state": {"method": "r²SCAN", "program": "dft", "energy_above_hull_meV_per_atom": 99, "magnetic_order": "ferromagnetic"}, "notes_on_the_results": {"notes": ["The conductivity isn't settled, since in displacements as large as thermal motion's at 600 K the cubic forces are 42.4% of the harmonic ones, and we trust force constants of the lattice at rest only up to 30%. The fitted force constants give no imaginary phonon.", "Its phonons' widths are on average 27.9% of their frequencies, counting none as over 100%, where we trust this perturbation theory only up to 8%. Without four-phonon scattering, whose calculated rates are unsure once they are so high, the mean width would be 11.1%. The solution itself came to 0.34 W/(m K), as a mean over directions. That and the figures below may be far off, and count as no values. In our tests, crystals that were too anharmonic mostly came out at 0.4 to 0.9 times their measured conductivities, but CuI at 4 times. The force constants were fitted to the forces in 136 randomly displaced supercells, without the long-range forces of Born charges, which need a gap.", "By direction, the solution came to 0.33 W/(m K) along a, 0.33 along b and 0.37 along c.", "The forces are those of the ferromagnetic state that was calculated, at 0 K. Heat that the spins carry is left out, and so is their scattering of phonons. That scattering would lower the lattice's part, above all where the spins are disordered. In r²SCAN the crystal has no gap, or one of under 0.1 eV. Heat that electrons carry, which is most of a good metal's, is left out, and so is their scattering of phonons. In our test, InAs, InSb and black phosphorus, whose calculated gaps are under 0.1 eV, came within 13% of their measured conductivities. Cu, TiC and θ-TaN came within 15% of the lattice's part in published calculations that have that scattering, but W was 4 times as high. Al was about 2 to 3.5 times as high as published even without it. TiN, HfN, TaC and NbC, which were checked for their high values, were 4 to 9 times as high as published lattice parts.", "The heat capacity is 1.88 MJ/(m³ K). In displacements as large as classical thermal motion's, the cubic forces are 42% of the harmonic ones. The strongest bonds set that figure, which says little of a loosely held atom. Over all the modes, most of which carry little heat, the phonons' widths are on average 27.9% of their frequencies, and would be 11.1% without four-phonon scattering. Four-phonon collisions make 44% of the scattering of those that carry the heat.", "Half of the heat is carried by phonons below 22 cm⁻¹, and nine tenths below 110, in a spectrum that reaches 378 and whose widest gap runs from 252 to 300. Half is carried by free paths of over 1.2 nm, in modes that hold 0.85% of the heat capacity. Half is carried by phonons that are faster than 1.3 km/s, and half by those that live longer than 1.00 ps. These medians follow whichever modes still carry the heat, so more scattering can raise them.", "By frequency, in steps of 25 cm⁻¹ from zero, the shares of the heat are 56, 10, 7, 13, 5, 1, 1, 0, 1 and 2%, with 3% above 250. By branch, counted from the lowest at each wavevector, the first 6 carry 29, 25, 4, 1, 1 and 1%, and the other 30 together 39%.", "These are the 8 modes with the largest shares of the heat on this mesh of 810 wavevectors, each with its number of equivalent wavevectors, its frequency, speed and lifetime, and their joint share: branch 1 at q = (0, 0, 1/9), ×2, 7 cm⁻¹, 1.4 km/s, 17 ps, 3.0%; branch 1 at q = (1/9, 1/5, 0), ×4, 10 cm⁻¹, 1.6 km/s, 6.8 ps, 3.0%; branch 1 at q = (0, 1/5, 1/9), ×4, 9 cm⁻¹, 1.6 km/s, 6.6 ps, 2.6%; branch 2 at q = (0, 0, 1/9), ×2, 7 cm⁻¹, 1.3 km/s, 17 ps, 2.6%; branch 2 at q = (0, 1/5, 1/9), ×4, 12 cm⁻¹, 1.5 km/s, 5.7 ps, 2.0%; branch 2 at q = (1/9, 0, −1/9), ×2, 10 cm⁻¹, 1.5 km/s, 9.3 ps, 2.0%; branch 2 at q = (1/9, 0, 0), ×2, 7 cm⁻¹, 1.3 km/s, 12 ps, 2.0%; branch 1 at q = (1/9, 0, −1/9), ×2, 10 cm⁻¹, 1.4 km/s, 10 ps, 1.9%. The modes nearest Γ also stand for the longer waves that the mesh misses, so their shares, and those of the lowest frequencies, depend on the mesh. The four-phonon rates are sampled at random, so the lifetime and share of a mode that is scattered mostly that way can be far off.", "It would be 29% higher without four-phonon scattering, the same with one isotope of each element, and the same by relaxation times, which treat every collision as resisting the flow. Tunnelling between modes gives 78% of it, or 0.27 W/(m K), which is left out of the shares of the heat above. Our own correction for the longest sound waves, which phono3py's mesh samples poorly, gives 3% of the conductivity. In grains of 100 nm, whose walls scatter every phonon, it is 0.34 W/(m K), or 100% as much. That includes 0.27 W/(m K) of tunnelling, which was calculated again with the walls' scattering added to the modes' widths. Of the heat in those grains, tunnelling aside, half is carried below 23 cm⁻¹ and nine tenths below 112, and the lowest three branches carry 56%. With tunnelling, the conductivity within such a grain is 0.32 W/(m K) along a, 0.33 along b and 0.37 along c. Tunnelling isn't calculated again for the mean values without four-phonon scattering and with one isotope of each element, but is held at 0.27 W/(m K).", "By the fitted force constants, the lowest optical mode at Γ is 28 cm⁻¹, with 80% of its kinetic energy on Ag (44% on Ag2 and 37% on Ag1) and 17% on S; and the lowest mode of the waves that double the cell, at q = (1/2, 1/2, 0), is 21 cm⁻¹, with 82% of its kinetic energy on Ag (69% on Ag1 and 13% on Ag2) and 16% on S (10% on S3). Under 40 cm⁻¹ the fit can be off by tens of cm⁻¹, and can hide a weak instability. A mode can be low because its atoms are heavy, so these shares needn't show which atom is held most loosely.", "At 600 K its phonons are strongly damped. Heat then also shifts their frequencies, which is left out, and can change the value by a third or more.", "A separate calculation of its harmonic spectrum, by frozen waves, found no imaginary mode at its own wavevectors."]}, "run_times": {"this_property": ["Drawing of randomly displaced supercells: 2 s on 4 vCPUs (AMD EPYC).", "r²SCAN single point, 146 runs (spin-polarised): from 21 s (36 atoms, 24 k-points) to 3.0 min (60 atoms, 24 k-points) on 16 vCPUs, summing to 2.3 h.", "phono3py and FourPhonon, phonon Boltzmann transport with three-phonon scattering and randomly sampled four-phonon processes, after a fit of force constants to given forces (12 atoms, 810 three-phonon q-points): 8.3 min on 16 vCPUs (AMD EPYC).", "Together these used 38 vCPU-hours."]}}